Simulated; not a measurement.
{"formula": "Y5AuSe4", "space_group": "I4/m", "property": "orbital make-up of the electronic states", "method": {"name": "r²SCAN, with Löwdin's projections of the states", "program": "our DFT code", "known_error": "In our tests on 61 crystals, our DFT code and VASP agreed within 0.05 eV on a centre and 1 point on a share nine times in ten, but another choice of orbitals often changes a share by 10 to 60% of itself, and typically moves a centre by 0.1 eV, or by 0.3 for an early metal's d and 0.7 for a metal's p."}, "notes": ["Our DFT code projects the states on free atoms' orbitals, made orthogonal by Löwdin's method, and our own script averages over energy, so counts and shares are approximate.", "A shell's centre is the mean energy of the middle 80% of its filled states, over all its element's atoms, and its marks are the means around their 10% and 90% points. Its count includes its share of the bonds, so a formally empty shell has one too.", "Energies are from the Fermi level, and states are counted down to −12 eV, or −17 for Y 4d and Se 4p. A shell may have gaps between its marks, so its centre is a mean and needn't be a level. Weight in a distant band can pull a mark far out, and the centre too.", "Densities of states are of both spins, and are converged to about 5%, except beside narrow peaks and in dips. Those at the Fermi level are averaged over about 0.1 eV, so beside a steep edge they take in its tail.", "The rest of the states lies in shells that aren't named, such as most elements' outer s, or in no orbital, as between the atoms. Most metals' empty p shells aren't projected on, so their neighbours' counts and shares take in part of that weight.", "The d shell of Y is wide enough to take in part of the neighbours' states, so its weight in the filled states and at the Fermi level can be too high.", "These states are calculated without spin–orbit coupling, which would split Au 5d and Se 4p."], "structure": {"cell": {"a": 9.175, "c": 5.828}, "sites": [["Y", "2a", 0, 0, 0], ["Y", "8h", 0.2061, 0.4006, 0], ["Au", "2b", 0, 0, 0.5], ["Se", "8h", 0.096, 0.6958, 0]], "relaxed_in": "r²SCAN", "starting_structure": "a calculated one from the Alexandria database"}, "values": {"filled_shells": {"Y 4d": {"electrons_per_atom": 2.2, "centre_eV": null, "lower_mark_eV": null, "upper_mark_eV": -0.4}, "Au 5d": {"electrons_per_atom": 9.5, "centre_eV": -5.25, "lower_mark_eV": -5.6, "upper_mark_eV": -4.5}, "Se 4p": {"electrons_per_atom": 4.6, "centre_eV": -4.8, "lower_mark_eV": -6.0, "upper_mark_eV": -3.9}}, "states_at_the_fermi_level_per_eV_per_atom": 0.27, "mean_states_per_eV_per_atom_in_ranges_from_the_fermi_level": {"−1.5 to 0 eV": 0.4, "−0.3 to 0 eV": 0.31, "0 to 0.3 eV": 0.36, "0 to 1.5 eV": 0.47}, "shares_at_the_fermi_level_percent": {"Y 4d": 73, "Se 4p": 6, "Au 5d": 1, "the rest": 20}, "states_at_the_fermi_level_per_eV_per_atom_of_its_element": {"Y 4d": 0.4, "Au 5d": 0.036, "Se 4p": 0.043}}, "ground_state": {"method": "r²SCAN", "program": "our DFT code", "energy_above_hull_meV_per_atom": 4, "magnetic_order": "none"}, "notes_on_the_results": {"notes": ["Part of Y 4d lies far down, among the s bands, which pull its lower mark down to −9.0 eV, and can pull its centre too, which comes out at −3.12 eV, so neither is given as a value.", "Within 1.5 eV of the Fermi level the density of states, per eV and atom and averaged over about 0.1 eV, is highest (0.93) at −0.45 eV. It stays above half of that from −0.93 to −0.23 eV. Unaveraged, it is under 0.002, as in a gap or a very light band, from about −3.49 to −1.04 eV."]}, "run_times": {"this_property": ["Our DFT code, r²SCAN single point with density of states (10 atoms, 7×7×7 k-mesh, 14×14×14 k-mesh for the density of states): 44 s on 16 vCPUs (AMD EPYC)."]}}